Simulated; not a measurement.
{"formula": "YZr3", "space_group": "Pmmn", "property": "relaxed structure and formation energy", "method": {"name": "r²SCAN", "program": "dft", "known_error": "On alloys and other crystals with few anions or none in our tests, it missed measured formation enthalpies by 0.05 eV per atom and volumes by 1.5% on average. Its competing phases and elements may have used any of our builds. Put on one zero, their energies agreed within 0.13 meV per atom in nine of ten, but about one magnetic run in fifty ended in another state."}, "notes": ["A learned potential took the relaxation's first steps, and DFT finished it. No distortion of lower symmetry was looked for, except any that an order of spins or orbitals brings, so the crystal may be unstable against one.", "The hull is built from a list of measured and predicted phases of these elements, in the same method. Most of those were relaxed by a learned potential and then loosely by DFT, which in a few left the potential's cell as it was.", "In our tests the cohesive energies of 22 transition metals missed by 0.4 eV per atom on average, and a compound carries its elements' errors in proportion.", "The states at the Fermi level are averaged over about 0.1 eV.", "A label such as Zr1 counts that element's sites, in the structure's order.", "The formation energy is relative to hcp Y (ferromagnetic in r²SCAN, unlike the real metal; the moments lower that metal by about 40 meV per Y atom) and ω-Zr (lower in r²SCAN than its usual form)."], "values": {"formation_energy_eV_per_atom": 0.077, "energy_above_hull_meV_per_atom": 77, "cohesive_energy_eV_per_atom": 5.22, "band_gap_eV": 0.0, "states_at_fermi_level_per_eV_per_atom": 0.74, "unenhanced_sommerfeld_coefficient_mJ_per_K2_per_mol_of_atoms": 1.75, "density_g_per_cm3": 5.94, "volume_Å3_per_atom": 25.36, "magnetic_order": "none", "dimensions_of_bonding": 3, "is_polar": false, "nearest_neighbours_Å": {"Zr–Zr": 3.2, "Y–Zr": 3.29}, "neighbours": {"Y": "12 Zr at 3.29 to 3.35 Å [anticuboctahedron]", "Zr1": "8 Zr (4 at 3.20, 2 at 3.22 and 2 at 3.52 Å) and 4 Y (2 at 3.29 and 2 at 3.35 Å) [anticuboctahedron]", "Zr2": "8 Zr at 3.20 to 3.52 Å and 4 Y (2 at 3.30, 1 at 3.33 and 1 at 3.35 Å) [anticuboctahedron]"}, "lowest_mixture_of_other_formulas": [{"formula": "Zr", "share_of_atoms": 0.75}, {"formula": "Y", "share_of_atoms": 0.25}], "energy_above_that_mixture_meV_per_atom": 77}, "structure": {"origin_choice": 2, "cell": {"a": 5.217, "b": 6.683, "c": 5.819}, "sites": [["Y", "2a", 0.25, 0.25, 0.1565], ["Zr", "2b", 0.25, 0.75, 0.1889], ["Zr", "4e", 0.25, 0.0052, 0.6588]], "relaxed_in": "r²SCAN", "before_relaxation": {"source": "a calculated one from the Open Quantum Materials Database", "space_group": "Pmmn", "origin_choice": 2, "cell": {"a": 5.235, "b": 6.635, "c": 5.775}, "sites": [["Y", "2a", 0.25, 0.25, 0.1576], ["Zr", "2b", 0.25, 0.75, 0.1889], ["Zr", "4e", 0.25, 0.0052, 0.6597]]}}, "notes_on_the_results": {"notes": ["Another structure of this formula, one built by analogy with a form of TmZr₃, in space group P6_3/mmc, is level with the crystal, and has nearly the same volume.", "The relaxed crystal is itself among the listed phases, one from OQMD.", "No lower state came from starting with parallel or opposed spins."]}, "run_times": {"relaxation_and_ground_state": ["The learned potential PET-MAD, first guess at the structure, which DFT may not use (8 atoms): 9 s on 4 vCPUs (Intel Xeon).", "r²SCAN single point, 11 runs (8 atoms): from 15 s (160 k-points, light settings) to 53 s (160 k-points, spin-polarised, light settings) on 4 vCPUs (Intel Xeon), summing to 6.2 min.", "r²SCAN relaxation, 2 runs (8 atoms): 7 s (200 k-points, 5 steps) and 7 s (420 k-points, 3 steps) on 16 vCPUs (AMD EPYC).", "r²SCAN single point with band energies (8 atoms, 240 k-points, bands at 210 k-points): 14 s on 16 vCPUs (Intel Xeon).", "Together these used 33 vCPU-minutes."]}}